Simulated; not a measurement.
{"step": "CHCHCHCC* → CHCHCH* + C2*", "face": "CoSi₂(111)", "about": "Part of a network of reactions for the thermal atomic layer deposition of CoSi2 on itself. The slab was cut from the crystal at rev-vdW-DF2's lattice (a = 5.349 Å), and is 10.7 Å thick, with its lowest 50% of atoms held and Si outermost. In rev-vdW-DF2 it had the lowest surface energy of 18 endings of 9 low-index faces that aren't polar, each in its smallest cell, at chemical potentials midway between those of the film's equilibria with its two neighbouring solids. In rev-vdW-DF2's tests of this slab with Cl, CO and an adatom, a finer k-mesh than the energies' moved an energy of adsorption by up to 0.02 eV (1.6%), a wider cell (where the site was the same) by 0.01 eV (1.2%), and more held layers by 0.09 eV (7.5%), where the percentages are of those energies' mean size.", "method": "Plane-wave PAW DFT in our DFT code. rev-vdW-DF2 made the structures and vibrations, from starts that learned potentials proposed, and r²SCAN+rVV10, optB88-vdW and RPBE are single points on those structures. optB88-vdW is close kin to rev-vdW-DF2, so their agreement shows little, and RPBE has no dispersion, so it binds large fragments too weakly. A star marks what is adsorbed. Each fragment is alone in its cell on a clean face, where a film that grows is crowded and rough. Energies are electronic, with no zero-point energy unless they say so. The slab is Co36Si72, with its lowest 54 atoms held, in a cell of 1.12 nm² by 27.5 Å, with a dipole correction. Its k-mesh is 2×2 shifted for structures and 3×3 shifted for energies, which are extrapolated from a Gaussian smearing of 0.2 eV. Each energy had a search for lower electronic states. rev-vdW-DF2's also tested for a magnet, and the other methods have spin only where it found one. Wavenumbers are with the slab held still, so by the reduced mass the stretch of a bond to one of its atoms is too low, by up to about half where that atom is much the lighter. Reactants and products are each at their lowest found, and apart, from runs that aren't among those timed here. Atoms count as bonded within 1.22 times the sum of their covalent radii plus 0.1 Å, and hollows of different stacking aren't told apart.", "search": "The learned potential PET-MAD began 18 scans and 40 guesses with the bonds half made, and refined the lowest, which it also tried at 24 other places. Another learned potential climbed from 32 copies of the lowest tops. DFT tried 1 of the lowest paths, and a lower one may exist. Moves between sites and conformers are taken to be faster than the step. One calculator jumped between all these structures, which is the likely cause of any warning on its trajectory's energy.", "known_errors": ["Against 15 barriers of small molecules on Ru, Rh, Ir and NiAl, derived from measurements (three are those of functionals that match molecular beams, one of them RPBE), the mean absolute error was 0.41 eV (46% of the mean size) in rev-vdW-DF2, 0.50 (55%) in r²SCAN+rVV10, 0.35 (39%) in optB88-vdW and 0.16 (18%) in RPBE. On average rev-vdW-DF2 put the 7 from the gas 0.56 eV (77%) too low, the 5 splittings on the surface 0.29 eV (31%) too low and the 3 recombinations 0.28 eV (22%) too high. In rev-vdW-DF2, 29 differences between them of over 0.2 eV (0.87 on average) were 58% off, and 86% had the right sign. So rev-vdW-DF2 missed our pass mark (0.2 eV and 25%, with differences under 50% off and 85% right in sign). RPBE met it. Trends between faces are barely tested. No measured case had a halogen, a precursor or a large ligand, or was on Mo or a silicide.", "A random 162 steps were searched again on PET-MAD alone, about three times as hard and from another seed. In rev-vdW-DF2 its top was over 0.1 eV lower (about 14% of a typical barrier) in 24, and that much higher in 11. Only 10 of the lower ones were converged saddles that lead to the products, and those were at most 0.5 eV lower.", "As a test of the program alone, VASP made r²SCAN+rVV10 single points on the same structures for 1099 steps of smaller fragments without spin. Its barriers differed from our DFT code's by a mean 0.004 eV (0.6% of their mean size), and by at most 0.03."], "outcome": "The top is a saddle that was converged on DFT's forces, with a negative curvature along its mode. DFT relaxations from its two sides gave the structures before and after it. Those could stop at 0.05 eV/Å, so either may be a shelf and no true minimum.", "top_above_the_reactants_eV": {"rev-vdW-DF2": 1.18, "r²SCAN+rVV10": 1.24, "optB88-vdW": 1.16, "RPBE": 1.24, "range": "0.08 eV, 7% of their mean size (0.08 eV without RPBE)"}, "reaction_energy_eV": {"rev-vdW-DF2": 0.57, "r²SCAN+rVV10": 0.48, "optB88-vdW": 0.54, "RPBE": 0.58, "range": "0.10 eV, 18% of their mean size (0.09 eV without RPBE)", "signs": "agree"}, "rates": {"about": "By transition-state theory, at kT/h over the highest in free energy of the top and the two sides, with no tunnelling, diffusion or count of equivalent paths. Where two fragments meet, a constant is per site, and is to be multiplied by both coverages. The adsorbate's atoms vibrate harmonically on a rigid slab, with imaginary modes and those under 50 cm⁻¹ raised to that, which understates the entropy of what is loosely bound.", "°C": [200, 300, 400], "forward": {"rev-vdW-DF2_zero_point_change_to_the_top_eV": -0.07, "rev-vdW-DF2_prefactor_over_the_top_at_300_°C_per_s": "7.2e+12", "log10_rate_constant_per_s": {"rev-vdW-DF2": [0.9, 3.1, 4.6], "r²SCAN+rVV10": [0.3, 2.6, 4.1], "optB88-vdW": [1.2, 3.3, 4.7], "RPBE": [0.3, 2.5, 4.1], "range": [0.9, 0.8, 0.6], "range_without_RPBE": [0.9, 0.7, 0.6]}}, "backward": {"rev-vdW-DF2_zero_point_change_to_the_top_eV": -0.01, "rev-vdW-DF2_prefactor_over_the_top_at_300_°C_per_s": "3.3e+12", "log10_rate_constant_per_s": {"rev-vdW-DF2": [6.2, 7.3, 8.1], "r²SCAN+rVV10": [4.6, 6.0, 6.9], "optB88-vdW": [6.0, 7.2, 8.0], "RPBE": [5.6, 6.8, 7.7], "range": [1.6, 1.3, 1.2], "range_without_RPBE": [1.6, 1.3, 1.2]}}}, "in_rev-vdW-DF2": {"apart": {"CHCHCHCC*": "C to 1 Co and 1 Si (×3)", "CHCHCH*": "C to 1 Co and 1 Si (×2)", "C2*": "C to 1 Co and 1 Si (×2)"}, "along_the_path": {"before": {"eV_against_the_top_on_the_structures_mesh": -0.5, "parting_C2–C3_Å": 1.51, "bonded": "C to 1 Co and 1 Si (×3); C to 1 Si"}, "top": {"eV_against_the_top_on_the_structures_mesh": 0.0, "parting_C2–C3_Å": 2.07, "bonded": "C to 1 Co and 1 Si (×3); C to 1 Si"}, "after": {"eV_against_the_top_on_the_structures_mesh": -0.53, "parting_C2–C3_Å": 3.1, "bonded": "C to 1 Co and 1 Si (×3); C to 1 Si"}}, "at_the_top": {"bonds_to_the_slab_Å": {"C1–Si(s)": [1.8], "C1–Co(s)": [2.02], "C2–Si(s)": [1.9], "C2–Co(s)": [2.09], "C3–Si(s)": [1.91], "C7–Si(s)": [1.93], "C7–Co(s)": [2.1]}, "own_bonds_Å": {"C1–C2": 1.32, "C3–H4": 1.09, "C3–C5": 1.4, "C5–H6": 1.1, "C5–C7": 1.42, "C7–H8": 1.1}, "bader_charge_e": -2.87, "bader_charges_e": {"C1": -0.93, "C2": -0.7, "C3": -0.62, "H4": 0.05, "C5": -0.0, "H6": 0.04, "C7": -0.74, "H8": 0.03}, "work_function_eV": {"clean": 5.15, "with_it": 4.74}, "d_band_centre_of_the_bonded_atoms_when_clean_eV": -1.26, "largest_move_of_a_slab_atom_Å": 0.22, "wavenumbers_cm-1": "444i 185 224 260 299 368 414 425 448 513 573 691 777 846 922 1034 1114 1208 1281 1371 1524 2941 3004 3066", "structure_Å": "C1 0.00 0.00 1.13; C2 -1.25 0.40 1.25; C3 -1.20 2.39 1.85; H4 -0.47 2.18 2.64; C5 -2.38 3.04 2.23; H6 -2.61 3.13 3.30; C7 -3.26 3.67 1.31; H8 -3.90 4.44 1.78; Co(s) -0.58 0.58 -0.72; Si(s) 1.39 -0.54 0.12; Si(s) -2.60 -0.43 0.19; Si(s) -0.65 2.84 0.07; Co(s) -2.53 3.95 -0.64; Si(s) -4.43 2.78 0.06"}}, "run_times": ["a search for a fragment's poses with the learned potential PET-MAD (116 atoms): 1,349 s on 16 vCPUs (AMD EPYC).", "a search for a step's saddles with the learned potential PET-MAD (116 atoms): 650 s on 16 vCPUs (AMD EPYC).", "rev-vdW-DF2 search for a saddle and its ends in our DFT code, with the learned potential PET-MAD choosing the steps (116 atoms): 661 s on 16 vCPUs (AMD EPYC).", "rev-vdW-DF2 relaxation of a slab in our DFT code (108 atoms): 32 s on 16 vCPUs (AMD EPYC).", "rev-vdW-DF2 single point on a slab in our DFT code, with a search for lower electronic states, 3 runs (108 to 116 atoms): 19 to 389 s each on 16 vCPUs (AMD EPYC).", "r²SCAN+rVV10 single point on a slab in our DFT code, with a search for lower electronic states, 2 runs (108 to 116 atoms): 115 to 194 s each on 16 vCPUs (AMD EPYC).", "optB88-vdW single point on a slab in our DFT code, with a search for lower electronic states, 2 runs (108 to 116 atoms): 45 to 85 s each on 16 vCPUs (AMD EPYC).", "RPBE single point on a slab in our DFT code, with a search for lower electronic states, 2 runs (108 to 116 atoms): 34 to 64 s each on 16 vCPUs (AMD EPYC).", "searches for saddles and their ends with a learned potential, and not DFT (116 atoms): 23 s on one shared H100.", "rev-vdW-DF2 force constants of an adsorbate by finite differences in our DFT code, 2 runs (116 atoms): 433 to 471 s each on 16 vCPUs (AMD EPYC)."]}